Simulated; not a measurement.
{"formula": "Dy4NiGa12", "space_group": "Im-3m", "property": "phonon-limited electrical resistivity", "method": {"name": "Harmonic phonons and their coupling to the electrons by linear response in r²SCAN, without spin–orbit coupling, and then the Boltzmann equation, whose result our own script scales to the converged plasma energy", "program": "our DFT code", "known_error": "In our tests it gave 0.35 to 1.6 times the measured resistivities of 37 compounds, and typically 0.85 times, but no crystal in those tests has 4f moments."}, "notes": ["The mesh of phonons stands for a supercell 15 Å wide. The electrons' smearing of 0.4 eV, with which the phonons were calculated, can hide a weak charge-density wave. For the sums over the Fermi surface, the phonons and their coupling were interpolated onto a much denser mesh.", "The wire is a square one along an edge of the cubic cell, whose walls scatter every electron diffusely. Wires in other directions may differ: in our two tests on cubic metals, they gave up to 7% more in NiAl, and about twice as much in ReO₃.", "The 4f moments of Dy, which would scatter the carriers too, are left out.", "In our tests on 20 superconductors, λ in r²SCAN was typically 1.5 times the value inferred from experiment.", "The remaining notes are on the crystal's structure and ground state.", "Dy is calculated as trivalent, with its 4f electrons held in the core, so their moment and levels are left out. Its PAW file is pslibrary's, regenerated with an added f projector that was set by agreement with VASP."], "caution": "Some of these results are doubtful; see the notes after them.", "values": {"resistivity_300K_microohm_cm": 26, "resistivity_rise_300K_percent_per_K": 0.35, "resistivity_77K_microohm_cm": 4.5, "resistivity_of_8nm_wire_along_best_of_three_axes_300K_microohm_cm": 59, "current_weighted_mean_free_path_300K_nm": 12, "drude_lifetime_300K_fs": 16, "electronic_thermal_conductivity_by_wiedemann_franz_300K_W_per_m_K": 28, "plasma_energy_eV": 3.4, "root_mean_square_fermi_speed_1e6_m_per_s": 0.66, "states_of_both_spins_at_fermi_level_per_eV_per_atom": 0.18, "electron_phonon_coupling_lambda": 0.25, "transport_electron_phonon_coupling": 0.25, "phonon_energy_below_which_half_of_the_transport_coupling_lies_meV": 14, "phonon_energy_below_which_half_of_the_resistivity_at_77K_lies_meV": 12}, "structure": {"cell": {"a": 8.499}, "sites": [["Dy", "8c", 0.25, 0.25, 0.25], ["Ni", "2a", 0, 0, 0], ["Ga", "12d", 0.25, 0, 0.5], ["Ga", "12e", 0.2879, 0, 0]], "relaxed_in": "r²SCAN", "starting_structure": "a calculated one from the Materials Project"}, "ground_state": {"method": "r²SCAN", "program": "our DFT code", "energy_above_hull_meV_per_atom": 14, "magnetic_order_without_4f_moments": "none"}, "notes_on_the_results": {"notes": ["In μΩ cm, the resistivity is 1207 times the transport coupling, λ_tr, over the square of the plasma energy in eV, times 0.97 for how fully 300 K excites the phonons, and times 1.02 for the rest: the current favours the states that scatter least, and the bands change within kT of the Fermi level. The rise with temperature and the value at 77 K are by Ziman's formula, which at 77 K lay 10 to 80% above the full Boltzmann equation in our tests.", "The mean free path isn't scaled to the converged plasma energy, and its convergence with the mesh for the Fermi surface wasn't checked. With an eighth of the points on the mesh for the Fermi surface, the resistivity comes out within 1%, and the wire's differs by 1%. The full mesh's density of states is within 3% of the converged one. The phonons' own mesh wasn't refined."]}, "run_times": {"this_property": ["Our DFT code, r²SCAN single point, 2 runs (17 atoms): 9 s (3×3×3 k-mesh) and 30 s (7×7×7 k-mesh) on 4 vCPUs (Intel Xeon).", "Our DFT code, r²SCAN relaxation (17 atoms, 5×5×5 k-mesh, 2 steps): 4 s on 16 vCPUs (AMD EPYC).", "Our DFT code, r²SCAN DFPT electron–phonon coupling with its ground state, Boltzmann resistivity and Eliashberg equations (17 atoms, 4×4×4 k-mesh, 2×2×2 q-mesh, 12×12×12 fine k- and q-mesh): 54 min on 60 vCPUs (Intel Xeon).", "Together these used 54 vCPU-hours."]}}